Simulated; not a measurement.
{"formula": "Tb2Co(SO4)2(TeO3)2", "space_group": "P-1", "property": "infrared spectrum", "method": {"name": "r²SCAN+U (U = 2.3 eV on Co), from the harmonic vibrations at Γ and the Born charges, with those charges from Berry phases, and with the electronic permittivity in HSE06", "program": "our DFT code", "known_error": "In our tests of r²SCAN on 200 measured infrared and Raman lines of 41 crystals, half of the frequencies were within 1.6% and nine in ten within 7%, soft ones worst, but no intensity was compared with a measurement; none of those tests used our PAW files with 4f in the core or was on a magnet."}, "notes": ["In our tests HSE06's electronic permittivity was 5% below the measured one in MnO, and 7 to 25% below PBEsol+U's in four oxides.", "By symmetry, the optical modes are 30Ag, seen in Raman spectra alone; and 30Au, seen in infrared spectra alone.", "Only a few kinds of bond are examined in naming a mode's motion, so it may also stretch others.", "The lines are at their harmonic, transverse frequencies. Stability away from Γ wasn't calculated. Intensities are areas, averaged over directions and for a mole of the formula as it's written. A relative one has the largest as 100, and is null where symmetry forbids the line. Only the main shares of the kinetic energy are given.", "The values leave out spin–orbit coupling.", "The remaining notes are on the crystal's structure and ground state.", "Tb is calculated as trivalent, with its 4f electrons held in the core, so their moment and levels are left out. Its PAW file is pslibrary's, regenerated with an added f projector that was set by agreement with VASP.", "Tb's filled 4f level can really lie above the anions' bands, and narrow the gap greatly.", "VASP's runs for spin–orbit coupling didn't start from the ground state's filling of the orbitals, and with a U they may have ended in others.", "In our tests on oxides, the gap in r²SCAN with a U missed measured ones by 0.5 eV on average, and was about as often too wide as too narrow.", "The ground state's values with spin–orbit coupling are our DFT code's without it, plus the changes that VASP finds in r²SCAN+U, since our DFT code can't add it with our PAW files that hold 4f electrons in the core.", "r²SCAN+U can choose the wrong magnetic order, or give one to a crystal that really has none."], "caution": "Some of these results are doubtful; see the notes after them.", "values": {"infrared_active_lines": 30, "strongest_line_cm-1": 1162, "its_intensity_km_per_mol": 2283, "total_intensity_km_per_mol": 14199, "highest_polar_longitudinal_frequency_cm-1": 1228, "lines": [{"frequency_cm-1": 65, "symmetry": "Ag", "relative_intensity": null, "raman_active": true, "kinetic_energy": "O 50%, Tb 32%"}, {"frequency_cm-1": 86, "symmetry": "Ag", "relative_intensity": null, "raman_active": true, "kinetic_energy": "Te 44%, Tb 37%, O 16%"}, {"frequency_cm-1": 94, "symmetry": "Au", "relative_intensity": 0, "raman_active": false, "kinetic_energy": "O 60%, Te 16%"}, {"frequency_cm-1": 99, "symmetry": "Ag", "relative_intensity": null, "raman_active": true, "kinetic_energy": "Te 65%, O 17%, Tb 17%"}, {"frequency_cm-1": 103, "symmetry": "Au", "relative_intensity": 1, "raman_active": false, "kinetic_energy": "Te 42%, Tb 33%, O 17%"}, {"frequency_cm-1": 117, "symmetry": "Ag", "relative_intensity": null, "raman_active": true, "kinetic_energy": "O 60%, Tb 31%"}, {"frequency_cm-1": 126, "symmetry": "Au", "relative_intensity": 4, "raman_active": false, "kinetic_energy": "O 48%, Tb 18%"}, {"frequency_cm-1": 135, "symmetry": "Ag", "relative_intensity": null, "raman_active": true, "kinetic_energy": "Tb 54%, Te 25%, O 18%"}, {"frequency_cm-1": 137, "symmetry": "Au", "relative_intensity": 4, "raman_active": false, "kinetic_energy": "O 36%, Tb 33%, Co 19%"}, {"frequency_cm-1": 143, "symmetry": "Ag", "relative_intensity": null, "raman_active": true, "kinetic_energy": "O 58%, Tb 16%"}, {"frequency_cm-1": 154, "symmetry": "Ag", "relative_intensity": null, "raman_active": true, "kinetic_energy": "O 63%, Te 22%"}, {"frequency_cm-1": 161, "symmetry": "Au", "relative_intensity": 7, "raman_active": false, "kinetic_energy": "O 46%, Co 19%"}, {"frequency_cm-1": 164, "symmetry": "Au", "relative_intensity": 8, "raman_active": false, "kinetic_energy": "O 46%, Te 21%, Tb 18%"}, {"frequency_cm-1": 166, "symmetry": "Ag", "relative_intensity": null, "raman_active": true, "kinetic_energy": "O 38%, Tb 37%, Te 16%"}, {"frequency_cm-1": 172, "symmetry": "Ag", "relative_intensity": null, "raman_active": true, "kinetic_energy": "O 34%, Tb 31%, Te 28%"}, {"frequency_cm-1": 172, "symmetry": "Au", "relative_intensity": 9, "raman_active": false, "kinetic_energy": "O 65%"}, {"frequency_cm-1": 186, "symmetry": "Ag", "relative_intensity": null, "raman_active": true, "kinetic_energy": "O 56%, Tb 18%"}, {"frequency_cm-1": 187, "symmetry": "Au", "relative_intensity": 8, "raman_active": false, "kinetic_energy": "O 46%, Tb 19%"}, {"frequency_cm-1": 194, "symmetry": "Au", "relative_intensity": 4, "raman_active": false, "kinetic_energy": "O 63%, Co 21%"}, {"frequency_cm-1": 194, "symmetry": "Ag", "relative_intensity": null, "raman_active": true, "kinetic_energy": "O 68%, S 21%", "motion": "shifts SO₄ groups"}, {"frequency_cm-1": 204, "symmetry": "Au", "relative_intensity": 7, "raman_active": false, "kinetic_energy": "O 49%, Co 22%, Te 16%"}, {"frequency_cm-1": 220, "symmetry": "Au", "relative_intensity": 10, "raman_active": false, "kinetic_energy": "O 50%, Co 24%"}, {"frequency_cm-1": 227, "symmetry": "Ag", "relative_intensity": null, "raman_active": true, "kinetic_energy": "O 89%", "motion": "turns SO₄ groups"}, {"frequency_cm-1": 229, "symmetry": "Ag", "relative_intensity": null, "raman_active": true, "kinetic_energy": "O 97%"}, {"frequency_cm-1": 246, "symmetry": "Au", "relative_intensity": 21, "raman_active": false, "kinetic_energy": "O 59%, Co 32%"}, {"frequency_cm-1": 249, "symmetry": "Au", "relative_intensity": 3, "raman_active": false, "kinetic_energy": "O 79%"}, {"frequency_cm-1": 268, "symmetry": "Ag", "relative_intensity": null, "raman_active": true, "kinetic_energy": "O 82%"}, {"frequency_cm-1": 269, "symmetry": "Au", "relative_intensity": 11, "raman_active": false, "kinetic_energy": "O 60%, Co 37%"}, {"frequency_cm-1": 295, "symmetry": "Au", "relative_intensity": 19, "raman_active": false, "kinetic_energy": "O 69%, Co 20%"}, {"frequency_cm-1": 313, "symmetry": "Ag", "relative_intensity": null, "raman_active": true, "kinetic_energy": "O 95%"}, {"frequency_cm-1": 369, "symmetry": "Ag", "relative_intensity": null, "raman_active": true, "kinetic_energy": "O 93%"}, {"frequency_cm-1": 377, "symmetry": "Au", "relative_intensity": 8, "raman_active": false, "kinetic_energy": "O 92%"}, {"frequency_cm-1": 413, "symmetry": "Au", "relative_intensity": 7, "raman_active": false, "kinetic_energy": "O 91%"}, {"frequency_cm-1": 417, "symmetry": "Ag", "relative_intensity": null, "raman_active": true, "kinetic_energy": "O 96%"}, {"frequency_cm-1": 425, "symmetry": "Au", "relative_intensity": 8, "raman_active": false, "kinetic_energy": "O 95%", "motion": "bends SO₄ groups"}, {"frequency_cm-1": 434, "symmetry": "Ag", "relative_intensity": null, "raman_active": true, "kinetic_energy": "O 98%", "motion": "bends SO₄ groups"}, {"frequency_cm-1": 458, "symmetry": "Ag", "relative_intensity": null, "raman_active": true, "kinetic_energy": "O 94%"}, {"frequency_cm-1": 475, "symmetry": "Au", "relative_intensity": 31, "raman_active": false, "kinetic_energy": "O 84%"}, {"frequency_cm-1": 484, "symmetry": "Ag", "relative_intensity": null, "raman_active": true, "kinetic_energy": "O 99%", "motion": "bends SO₄ groups"}, {"frequency_cm-1": 484, "symmetry": "Au", "relative_intensity": 2, "raman_active": false, "kinetic_energy": "O 99%", "motion": "bends SO₄ groups"}, {"frequency_cm-1": 586, "symmetry": "Au", "relative_intensity": 9, "raman_active": false, "kinetic_energy": "O 76%, S 24%", "motion": "bends SO₄ groups"}, {"frequency_cm-1": 593, "symmetry": "Ag", "relative_intensity": null, "raman_active": true, "kinetic_energy": "O 76%, S 24%", "motion": "bends SO₄ groups"}, {"frequency_cm-1": 598, "symmetry": "Au", "relative_intensity": 13, "raman_active": false, "kinetic_energy": "O 78%, S 22%", "motion": "bends SO₄ groups"}, {"frequency_cm-1": 600, "symmetry": "Ag", "relative_intensity": null, "raman_active": true, "kinetic_energy": "O 79%, S 21%", "motion": "bends SO₄ groups"}, {"frequency_cm-1": 634, "symmetry": "Au", "relative_intensity": 67, "raman_active": false, "kinetic_energy": "O 90%", "motion": "stretches Te–O"}, {"frequency_cm-1": 646, "symmetry": "Ag", "relative_intensity": null, "raman_active": true, "kinetic_energy": "O 89%", "motion": "stretches Te–O"}, {"frequency_cm-1": 659, "symmetry": "Au", "relative_intensity": 18, "raman_active": false, "kinetic_energy": "O 76%, S 23%", "motion": "bends SO₄ groups"}, {"frequency_cm-1": 660, "symmetry": "Ag", "relative_intensity": null, "raman_active": true, "kinetic_energy": "O 78%, S 22%", "motion": "bends SO₄ groups"}, {"frequency_cm-1": 700, "symmetry": "Au", "relative_intensity": 53, "raman_active": false, "kinetic_energy": "O 91%", "motion": "stretches Te–O"}, {"frequency_cm-1": 711, "symmetry": "Ag", "relative_intensity": null, "raman_active": true, "kinetic_energy": "O 91%", "motion": "stretches Te–O"}, {"frequency_cm-1": 765, "symmetry": "Au", "relative_intensity": 22, "raman_active": false, "kinetic_energy": "O 94%", "motion": "stretches Te–O"}, {"frequency_cm-1": 778, "symmetry": "Ag", "relative_intensity": null, "raman_active": true, "kinetic_energy": "O 94%", "motion": "stretches Te–O"}, {"frequency_cm-1": 995, "symmetry": "Au", "relative_intensity": 18, "raman_active": false, "kinetic_energy": "O 92%", "motion": "stretches S–O"}, {"frequency_cm-1": 1009, "symmetry": "Ag", "relative_intensity": null, "raman_active": true, "kinetic_energy": "O 98%", "motion": "stretches S–O symmetrically"}, {"frequency_cm-1": 1061, "symmetry": "Au", "relative_intensity": 52, "raman_active": false, "kinetic_energy": "O 66%, S 34%", "motion": "stretches S–O antisymmetrically"}, {"frequency_cm-1": 1092, "symmetry": "Ag", "relative_intensity": null, "raman_active": true, "kinetic_energy": "O 60%, S 40%", "motion": "stretches S–O antisymmetrically"}, {"frequency_cm-1": 1133, "symmetry": "Au", "relative_intensity": 96, "raman_active": false, "kinetic_energy": "O 57%, S 43%", "motion": "stretches S–O antisymmetrically"}, {"frequency_cm-1": 1138, "symmetry": "Ag", "relative_intensity": null, "raman_active": true, "kinetic_energy": "O 57%, S 43%", "motion": "stretches S–O antisymmetrically"}, {"frequency_cm-1": 1149, "symmetry": "Ag", "relative_intensity": null, "raman_active": true, "kinetic_energy": "O 56%, S 44%", "motion": "stretches S–O antisymmetrically"}, {"frequency_cm-1": 1162, "symmetry": "Au", "relative_intensity": 100, "raman_active": false, "kinetic_energy": "O 55%, S 45%", "motion": "stretches S–O antisymmetrically"}]}, "structure": {"cell": {"a": 5.269, "b": 7.822, "c": 8.103, "alpha": 64.55, "beta": 72.84, "gamma": 85.87}, "sites": [["Tb", "2i", 0.0797, 0.251, 0.5181], ["Co", "1a", 0, 0, 0], ["Te", "2i", 0.4846, 0.727, 0.161], ["S", "2i", 0.2336, 0.7542, 0.7496], ["O", "2i", 0.0962, 0.593, 0.7558], ["O", "2i", 0.1288, 0.7745, 0.9292], ["O", "2i", 0.1785, 0.924, 0.5868], ["O", "2i", 0.2511, 0.5608, 0.3955], ["O", "2i", 0.2524, 0.9222, 0.1687], ["O", "2i", 0.2764, 0.1938, 0.7498], ["O", "2i", 0.4784, 0.2694, 0.2858]], "relaxed_in": "r²SCAN+U (U = 2.3 eV on Co)", "starting_structure": "a calculated one from the Materials Project"}, "ground_state": {"method": "r²SCAN+U", "program": "our DFT code", "energy_above_hull_meV_per_atom": 0, "magnetic_order_without_4f_moments": "ferromagnetic", "kind_of_order_is_decided_in_this_method": false}, "notes_on_the_results": {"notes": ["The second strongest line, at 1133 cm⁻¹, is 96% as strong as the strongest, so a small error could make them change places.", "The Born charges, as means over directions and each element's atoms, are 4.13 for Tb, 2.25 for Co, 3.40 for Te, 3.84 for S and −1.78 for O. A line's dipole needn't follow from the mean Born charges, since their principal values run from 2.34 to 4.10 for Te and from −3.39 to −0.88 for O.", "The remaining notes are on the crystal's structure and ground state.", "The magnetic order is undecided, since the lowest states are too close to rank with confidence.", "The gap depends on the order: in r²SCAN+U and on the same k-points, another state, with opposed spins and no net moment, has a gap that is 0.06 eV wider."]}, "run_times": {"this_property": ["Our DFT code, r²SCAN+U finite-difference Γ-point phonons with their ground state (21 atoms, 45 k-points, spin-polarised): 69 min on 16 vCPUs (Intel Xeon).", "Our DFT code, r²SCAN+U single point with Berry-phase polarisation, 64 runs (21 atoms, 45 k-points, spin-polarised): 12 to 79 s each on 16 vCPUs, summing to 35 min.", "Our DFT code, HSE06 single point (21 atoms, 12 k-points, spin-polarised): 4.2 min on 16 vCPUs (Intel Xeon).", "Our DFT code, HSE06 DFPT permittivity and Born charges with their ground state (21 atoms, 12 k-points, spin-polarised): 16 min on 16 vCPUs (Intel Xeon).", "Together these used 33 vCPU-hours."]}}